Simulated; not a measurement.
{"formula": "CdP2O6", "space_group": "P2_12_12_1", "property": "refractive index and optical absorption", "method": {"name": "r²SCAN by independent particles, moved to HSE06's gap, without excitons, local fields, phonons or spin–orbit coupling", "program": "dft", "known_error": "In our tests on 54 crystals with direct gaps over 1.2 eV, it missed the refractive index measured below the gap by 3% on average, while Abbe numbers were about a quarter too high, and absorption near the edge was often only half the measured."}, "notes": ["The remaining notes are on the crystal's structure and ground state.", "The gap in r²SCAN is typically 20 to 30% too narrow, by our tests."], "structure": {"cell": {"a": 7.387, "b": 7.466, "c": 8.51}, "sites": [["Cd", "4a", 0.0223, 0.1425, 0.2072], ["P", "4a", 0.1186, 0.5591, 0.6612], ["P", "4a", 0.1554, 0.163, 0.5955], ["O", "4a", 0.0062, 0.5586, 0.8209], ["O", "4a", 0.0409, 0.6849, 0.5436], ["O", "4a", 0.0817, 0.3627, 0.5991], ["O", "4a", 0.1637, 0.1015, 0.4309], ["O", "4a", 0.1736, 0.8533, 0.1892], ["O", "4a", 0.1856, 0.4209, 0.205]], "relaxed_in": "r²SCAN", "starting_structure": "a calculated one from the Materials Project"}, "values": {"refractive_index_at_long_wavelengths": 1.63, "electronic_permittivity": 2.65, "refractive_index_at_589_nm": 1.64, "refractive_index_at_589_nm_by_polarisation": {"along a": 1.63, "along b": 1.63, "along c": 1.65}, "birefringence_at_long_wavelengths": 0.017, "birefringence_at_589_nm": 0.018, "abbe_number": 70, "onset_of_direct_absorption_at_1_per_μm_eV": 6.33, "onset_above_band_gap_eV": 0.54, "onset_of_direct_absorption_at_10_per_μm_eV": 7.45, "direct_absorption_at_589_nm_per_μm": 0, "efficiency_of_an_ideal_solar_cell_0.5_μm_thick_by_direct_absorption_percent": 0.0}, "ground_state": {"method": "r²SCAN", "program": "dft", "energy_above_hull_meV_per_atom": 19, "magnetic_order": "none"}, "notes_on_the_results": {"notes": ["Every transition is moved up by 1.22 eV, which makes the least direct gap 5.81 eV, as in HSE06. That is also its band gap, to within 0.02 eV.", "The transition across r²SCAN's least direct gap, at Γ, is weak: its Kane energy 2|p|²/m is 0.12 eV, as a mean over polarisations (0.36 along a, 0.00 along b and 0.00 along c). The first transition at that point whose mean Kane energy is 1 eV or more lies 1.60 eV higher.", "Direct absorption that is under 1 per μm, but can still matter in a thick piece, begins at the least direct gap of 5.81 eV.", "Some polarisation reaches 1 per μm at 6.29 eV, and at 6.74 eV all of them do, a spread of 0.45 eV. By axis, it is first reached at 6.31 eV along a, 6.74 eV along b and 6.30 eV along c.", "Up to 13 eV, the mean ε₂, smoothed by 0.1 eV, has a peak of 3.5 at 11.1 eV.", "The onsets share the error of HSE06's gap. In our tests on crystals other than halides to which it gave 4 to 6 eV, HSE06 missed 14 measured band gaps by 0.4 eV on average, nearly always too narrow, and 28 edges of absorption by as much, either way.", "The remaining notes are on the crystal's structure and ground state.", "The crystal lies 19 meV per atom above another structure of this formula, one from the Materials Project in space group Pbca."]}, "run_times": {"this_property": ["HSE06 single point with band energies (36 atoms, 3×3×3 k-mesh, bands at 8 k-points): 43 s on 16 vCPUs (AMD EPYC).", "r²SCAN single point with independent-particle optics (36 atoms, 36 k-points, 18-point k-mesh for the optics, 235 bands, k·p interpolation between the k-points): 3.3 min on 4 vCPUs (Intel Xeon).", "r²SCAN single point with independent-particle optics (36 atoms, 36 k-points, 1 k-point for the optics, 66 empty bands): 81 s on 4 vCPUs (Intel Xeon).", "Together these used 30 vCPU-minutes."]}}